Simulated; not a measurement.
{"formula": "Ba7Bi(BO3)6", "space_group": "R-3", "property": "refractive index and optical absorption", "method": {"name": "r²SCAN by independent particles, moved to HSE06's gap, without excitons, local fields, phonons or spin–orbit coupling", "program": "dft", "known_error": "We have no test on magnets, and in our tests on 54 other crystals with direct gaps over 1.2 eV, it missed the refractive index measured below the gap by 3% on average."}, "notes": ["The onsets share the error of HSE06's gap. We have no test on such magnets, and in our tests on 44 magnetic insulators of 3d metals HSE06 missed the measured gap by 0.7 eV on average.", "The remaining notes are on the crystal's structure and ground state.", "r²SCAN can choose the wrong magnetic order, or give one to a crystal that really has none."], "caution": "Some of these results are doubtful; see the notes after them.", "values": {"refractive_index_at_long_wavelengths": 1.94, "electronic_permittivity": 3.76, "refractive_index_at_589_nm": 1.6, "refractive_index_at_589_nm_by_polarisation": {"across c": 1.63, "along c": 1.55}, "birefringence_at_long_wavelengths": 0.033, "birefringence_at_589_nm": 0.077, "abbe_number": null, "onset_of_direct_absorption_at_1_per_μm_eV": 1.15, "onset_above_band_gap_eV": 0.08, "onset_of_direct_absorption_at_10_per_μm_eV": 1.68, "direct_absorption_at_589_nm_per_μm": 9.8, "efficiency_of_an_ideal_solar_cell_0.5_μm_thick_by_direct_absorption_percent": 16.7}, "structure": {"cell": {"a": 13.221, "c": 9.695}, "sites": [["Ba", "3a", 0, 0, 0], ["Ba", "18f", 0.0353, 0.4639, 0.305], ["Bi", "3b", 0, 0, 0.5], ["B", "18f", 0.0571, 0.1972, 0.2479], ["O", "18f", -0.0055, 0.745, 0.8083], ["O", "18f", 0.034, 0.1658, 0.3887], ["O", "18f", 0.0413, 0.8684, 0.1766]], "relaxed_in": "r²SCAN", "starting_structure": "a guess, made by putting other elements into another crystal's structure, and relaxing or resizing it with learned potentials"}, "ground_state": {"method": "r²SCAN", "program": "dft", "energy_above_hull_meV_per_atom": 0, "magnetic_order": "antiferromagnetic", "kind_of_order_is_decided_in_this_method": false}, "notes_on_the_results": {"notes": ["Every transition is moved up by 0.67 eV, which makes the least direct gap 1.15 eV, as in HSE06. The band gap in HSE06 is 1.07 eV, and without phonons nothing is absorbed between the two.", "The transition across r²SCAN's least direct gap is forbidden or nearly so: its Kane energy 2|p|²/m is under 0.01 eV. No transition at that point up to 3.0 eV higher has a mean Kane energy of 1 eV.", "Up to 8 eV, the mean ε₂, smoothed by 0.1 eV, has 6 peaks, of which the lowest in energy and the most prominent are 0.23 at 1.2 eV, 2.5 at 1.8 eV, 0.94 at 2.7 eV and 1.4 at 3.6 eV.", "Light of 589 nm lies above the direct gap, so the index there is the real part of a complex one, which we haven't tested and which can change fast with the wavelength. The mean index rises by 0.2639 from 656 to 486 nm, for an Abbe number of 2.2, which doesn't count, since the crystal absorbs at or near those wavelengths.", "The mean indices, the absorption, its onsets and the efficiency are from n and k averaged over the three principal polarisations, whose permittivities are the eigenvalues of the complex tensor. The electronic permittivity is the mean of those eigenvalues in the static limit, and so needn't be the mean index squared. At 589 nm the three polarisations have indices of 1.55, 1.63 and 1.63, and coefficients 4πk/λ of 25, 2.2 and 2.2 per μm. Where the polarisations differ much, a real film or powder can be far from their mean, depending on its grains' size and orientation.", "Sunlight (AM1.5G) offers 44.8 mA/cm² above the band gap of 1.07 eV, of which a film 500 nm thick on a mirror, with no reflection at its front, absorbs 23.7 by direct transitions. With only the radiative loss of a perfect absorber with that gap, a film's efficiency would be 16.7%. That is as uncertain as the absorption near the edge.", "The shift exceeds the gap that it corrects, so the strength of the absorption near the edge is uncertain. Where that absorption is strong, the index is uncertain too, even at long wavelengths. In a magnet one shift for all transitions is crude, and those within an ion's own shell, which colour many such crystals, are missing. If p, d or f levels of Bi form a band edge, spin–orbit coupling mixes them, which can brighten a weak or forbidden transition, though not one that parity forbids.", "The remaining notes are on the crystal's structure and ground state.", "The magnetic order is undecided, since the lowest states are too close to rank with confidence. Each spin is spread over several atoms or lies between them. The spin density's absolute value adds up to 1.18 μB per formula unit, and the moments within atomic spheres, without their signs, to 0.76. The state that counts as parallel spins has a net moment of 1.00 μB per formula unit.", "The gap depends on the order: in r²SCAN and on the same k-points, another state, with a net moment of 1.0 μB per formula unit, has a gap that is 0.08 eV narrower.", "The ground state's band edges weren't searched for again with spin–orbit coupling, so its gap with that may be too wide.", "In r²SCAN, a gap as narrow as this crystal's is often half the real one, or less.", "By the formula's charges, its Bi has a partly filled s shell, so in the real crystal those ions may split into two valences, and have no moments. In our tests the lowest forms of BaBiO₃, SrBiO₃ and BiO₂ had two Bi sites and no moments."]}, "run_times": {"this_property": ["HSE06 single point (64 atoms, 2×2×2 k-mesh, spin-polarised): 2.2 min on 32 vCPUs (Intel Xeon).", "r²SCAN single point with independent-particle optics (64 atoms, 50 k-points, 272 empty bands, k·p interpolation between the k-points, spin-polarised): 2.2 h on 16 vCPUs (Intel Xeon).", "r²SCAN single point with independent-particle optics (64 atoms, 50 k-points, 1 k-point for the optics, 144 empty bands, spin-polarised): 19 min on 4 vCPUs (Intel Xeon).", "Together these used 37 vCPU-hours."]}}